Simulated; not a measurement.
{"series": "Mo(C6H6)* → Mo(cyclo[CCHCHCHCHCH])* + H* (C6H6 is benzene, C6H6) on tetragonal MoSi₂(112)", "what_changes": "the layer that covers the face", "about": "These values are gathered from the members' own records, and the series may have further members that aren't given here. A pair of members is compared in the methods that have both. The methods disagree on it if two put it in opposite orders, each by more than any stated margin, and it's otherwise too close to tell if one is within that margin. Signs are counted likewise. A percentage is null where the mean size is within the margin. Agreement between methods doesn't show that they're right.", "quantities": [{"quantity": "the top above the reactants, in eV", "methods_and_checks": ["Plane-wave PAW DFT. rev-vdW-DF2 made the structures and vibrations, from starts that learned potentials proposed, and r²SCAN+rVV10, optB88-vdW and RPBE are single points on those structures. optB88-vdW is close kin to rev-vdW-DF2, so their agreement shows little. RPBE has no dispersion, so it binds large fragments too weakly, to the slab and to each other. A star marks what is adsorbed. Energies are electronic, with no zero-point energy unless they say so. PET-MAD ran with D3 dispersion. A covered cell keeps its whole layer, and no barrier to getting through that is counted. Against 15 barriers of small molecules on Ru, Rh, Ir and NiAl, derived from measurements (three are those of functionals that match molecular beams, one of them RPBE), the mean absolute error was 0.41 eV (46% of the mean size) in rev-vdW-DF2, 0.50 (55%) in r²SCAN+rVV10, 0.35 (39%) in optB88-vdW and 0.16 (18%) in RPBE. On average rev-vdW-DF2 put the 7 from the gas 0.56 eV (77%) too low, the 5 splittings on the surface 0.29 eV (31%) too low and the 3 recombinations 0.28 eV (22%) too high. In rev-vdW-DF2, 29 differences between them of over 0.2 eV (0.87 on average) were 58% off, and 86% had the right sign. So rev-vdW-DF2 missed our pass mark (0.2 eV and 25%, with differences under 50% off and 85% right in sign). RPBE met it. Trends between faces are barely tested. No measured case had a halogen, a precursor or a large ligand, or was on Mo or a silicide. That check is of clean faces. Among spectators only two values were checked, water's binding among O on Ru and CO's barrier to burning among O on Rh (with 0.44 of a layer, against the measured 0.5), and the mean absolute error was 0.18 eV (20% of the mean size) in rev-vdW-DF2, 0.33 (37%) in r²SCAN+rVV10, 0.18 (21%) in optB88-vdW and 0.27 (30%) in RPBE. These are too few for a pass."], "members": [{"member": "none", "rev-vdW-DF2": 1.92, "r²SCAN+rVV10": 2.02, "optB88-vdW": 1.93, "RPBE": 1.96}, {"member": "Si*, 12 in the cell, or 9.7 a nm²", "note": "Its own record lists doubts. ", "r²SCAN+rVV10": 2.39, "optB88-vdW": 2.57, "RPBE": 1.59}]}]}